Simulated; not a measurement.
{"formula": "Sr3Pd4P4", "space_group": "Pmmm", "property": "plasma frequency and Fermi velocity", "method": {"name": "r²SCAN", "program": "The DFT code and BoltzTraP2 26.3.1", "known_error": "In our tests on 28 metals, its plasma frequencies missed the measured ones by 13% in the median and were mostly too high, most of all in the magnets Fe and FeSn, at 1.7 and 2.6 times the measured."}, "notes": ["BoltzTraP2 interpolated the bands from 435 irreducible k-points. The sums over the Fermi surface are at 300 K, without spin–orbit coupling. The plasma frequency is Drude's, unscreened. All electrons are taken to have one mean free path λ, which isn't calculated. Correlations that make electrons heavier are left out."], "structure": {"cell": {"a": 4.167, "b": 4.27, "c": 12.244}, "sites": [["Sr", "1a", 0, 0, 0], ["Sr", "2s", 0.5, 0, 0.2958], ["Pd", "1c", 0, 0, 0.5], ["Pd", "1h", 0.5, 0.5, 0.5], ["Pd", "2r", 0, 0.5, 0.1902], ["P", "2r", 0, 0.5, 0.3872], ["P", "2t", 0.5, 0.5, 0.0935]], "relaxed_in": "r²SCAN", "starting_structure": "a calculated one from the Open Quantum Materials Database"}, "values": {"plasma_frequency_eV": 3.04, "rms_fermi_velocity_1e5_m_per_s": 5.24, "resistivity_times_mean_free_path_1e-16_ohm_m2": 29.2, "lowest_plasma_frequency_eV": 2.56, "highest_plasma_frequency_eV": 3.71, "resistivity_times_mean_free_path_along_best_axis_1e-16_ohm_m2": 20.8, "resistivity_times_mean_free_path_along_worst_axis_1e-16_ohm_m2": 41.4}, "ground_state": {"method": "r²SCAN", "program": "dft", "energy_above_hull_meV_per_atom": 0, "magnetic_order": "none"}, "notes_on_the_results": {"notes": ["The plasma frequency is 3.71 eV along a, 2.73 along b and 2.56 along c, with a root mean square of 3.04. On their own k-mesh, these sums have 0.26 states per eV and atom at the Fermi level.", "The resistivity times λ is 20.8 × 10⁻¹⁶ Ω m² along a, 32.8 along b and 41.4 along c, with a harmonic mean of 29.2."]}, "run_times": {"this_property": ["r²SCAN single point with band energies, 5 runs (11 atoms, 196 k-points): from 11 s (bands at 80 k-points) to 21 s (bands at 320 k-points) on 16 vCPUs (AMD EPYC), summing to 79 s.", "BoltzTraP2, band interpolation and Boltzmann transport, 3 runs (11 atoms, 6 bands): from 4 s (80 irreducible k-points) to 4 s (435 irreducible k-points) on 4 vCPUs (AMD EPYC), summing to 12 s.", "Together these used 22 vCPU-minutes."]}}